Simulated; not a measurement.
{"series": "Ions by the loss of Cl from SnCl₃₋ₙIₙ, in the gas", "what_changes": "the number of Cl ligands that I replaces, n", "about": "These values are gathered from the members' own records, and the series may have further members that aren't given here. A pair of members is compared in the methods that have both. The methods disagree on it if two put it in opposite orders, each by more than any stated margin, and it's otherwise too close to tell if one is within that margin. Signs are counted likewise. A percentage is null where the mean size is within the margin. Agreement between methods doesn't show that they're right.", "quantities": [{"quantity": "the threshold at 0 K of dissociative attachment, with the electron on what is lost, in eV", "methods_and_checks": ["A threshold is the least energy that an electron has to bring for the parts at rest, with no barrier or resonance calculated, and a negative one means that the step gives out energy. Single points in PySCF, in a triple-zeta basis with diffuse functions (quadruple zeta for CCSD(T)), on ωB97X-D3(BJ) structures, with a shared spin–orbit shift and, unless the value is vertical, zero-point energy. A member may never have been made. Each ion has the lowest form that any start reached. Other isomers weren't searched for, and may lie lower. Thresholds of attachment aren't checked against measurements."], "members": [{"member": "e⁻ + SnCl3 → SnCl2 + Cl⁻", "ωB97M-V": -1.74, "PBE0-D3(BJ)": -1.61, "r²SCAN-D4": -1.56, "B2GP-PLYP-D3(BJ)": -1.77, "CCSD(T)": -1.76}, {"member": "e⁻ + SnCl2I → SnClI + Cl⁻", "ωB97M-V": -1.57, "PBE0-D3(BJ)": -1.46, "r²SCAN-D4": -1.41, "B2GP-PLYP-D3(BJ)": -1.61, "CCSD(T)": -1.59}, {"member": "e⁻ + SnClI2 → SnI2 + Cl⁻", "ωB97M-V": -1.45, "PBE0-D3(BJ)": -1.35, "r²SCAN-D4": -1.3, "B2GP-PLYP-D3(BJ)": -1.49, "CCSD(T)": -1.47}], "agreement": {"margin": 0.05, "all methods": {"on_each_member's_sign": {"agree": 3, "disagree": 0}, "on_each_pair's_order": {"agree": 3, "disagree": 0}}, "PBE0-D3(BJ) against ωB97M-V": {"on_each_member's_sign": {"agree": 3, "disagree": 0}, "on_each_pair's_order": {"agree": 3, "disagree": 0}, "mean_difference": 0.113, "mean_absolute_difference_as_percent_of_the_mean_size": 7.1, "mean_absolute_difference_in_changes_between_members_as_percent_of_their_mean_size": 10.3}, "r²SCAN-D4 against ωB97M-V": {"on_each_member's_sign": {"agree": 3, "disagree": 0}, "on_each_pair's_order": {"agree": 3, "disagree": 0}, "mean_difference": 0.163, "mean_absolute_difference_as_percent_of_the_mean_size": 10.3, "mean_absolute_difference_in_changes_between_members_as_percent_of_their_mean_size": 10.3}, "B2GP-PLYP-D3(BJ) against ωB97M-V": {"on_each_member's_sign": {"agree": 3, "disagree": 0}, "on_each_pair's_order": {"agree": 3, "disagree": 0}, "mean_difference": -0.0367, "mean_absolute_difference_as_percent_of_the_mean_size": 2.3, "mean_absolute_difference_in_changes_between_members_as_percent_of_their_mean_size": 3.4}, "CCSD(T) against ωB97M-V": {"on_each_member's_sign": {"agree": 3, "disagree": 0}, "on_each_pair's_order": {"agree": 3, "disagree": 0}, "mean_difference": -0.02, "mean_absolute_difference_as_percent_of_the_mean_size": 1.3, "mean_absolute_difference_in_changes_between_members_as_percent_of_their_mean_size": 0.0}}}, {"quantity": "the threshold at 0 K of dissociative ionisation, in eV", "methods_and_checks": ["A threshold is the least energy that an electron has to bring for the parts at rest, with no barrier or resonance calculated, and a negative one means that the step gives out energy. Single points in PySCF, in a triple-zeta basis with diffuse functions (quadruple zeta for CCSD(T)), on ωB97X-D3(BJ) structures, with a shared spin–orbit shift and, unless the value is vertical, zero-point energy. A member may never have been made. Each ion has the lowest form that any start reached. Other isomers weren't searched for, and may lie lower. The check that follows covers only the members that are marked as within it. On 16 measured thresholds of dissociative ionisation (of halomethanes, three hydrides and three carbonyls), ωB97M-V is off by a mean of 0.25 eV (2.1%), which passes the limit of 3% that was set beforehand, as do its trends."], "members": [{"member": "e⁻ + SnCl3 → SnCl2⁺ + Cl + 2 e⁻", "ωB97M-V": 11.79, "PBE0-D3(BJ)": 11.76, "r²SCAN-D4": 11.83, "B2GP-PLYP-D3(BJ)": 11.71, "CCSD(T)": 11.77}, {"member": "e⁻ + SnCl2I → SnClI⁺ + Cl + 2 e⁻", "ωB97M-V": 11.18, "PBE0-D3(BJ)": 11.18, "r²SCAN-D4": 11.28, "B2GP-PLYP-D3(BJ)": 11.07, "CCSD(T)": 11.17}, {"member": "e⁻ + SnClI2 → SnI2⁺ (rearranged) + Cl + 2 e⁻", "note": "SnI2⁺ has 1 new I–I contact at a bonding distance (3.15 Å). So this value isn't comparable with an intact ion's.", "ωB97M-V": 10.88, "PBE0-D3(BJ)": 10.8, "r²SCAN-D4": 10.92, "B2GP-PLYP-D3(BJ)": 10.67, "CCSD(T)": 10.81}], "agreement": {"margin": 0.05, "all methods": {"on_each_member's_sign": {"agree": 3, "disagree": 0}, "on_each_pair's_order": {"agree": 3, "disagree": 0}}, "PBE0-D3(BJ) against ωB97M-V": {"on_each_member's_sign": {"agree": 3, "disagree": 0}, "on_each_pair's_order": {"agree": 3, "disagree": 0}, "mean_difference": -0.0367, "mean_absolute_difference_as_percent_of_the_mean_size": 0.3, "mean_absolute_difference_in_changes_between_members_as_percent_of_their_mean_size": 8.8}, "r²SCAN-D4 against ωB97M-V": {"on_each_member's_sign": {"agree": 3, "disagree": 0}, "on_each_pair's_order": {"agree": 3, "disagree": 0}, "mean_difference": 0.06, "mean_absolute_difference_as_percent_of_the_mean_size": 0.5, "mean_absolute_difference_in_changes_between_members_as_percent_of_their_mean_size": 6.6}, "B2GP-PLYP-D3(BJ) against ωB97M-V": {"on_each_member's_sign": {"agree": 3, "disagree": 0}, "on_each_pair's_order": {"agree": 3, "disagree": 0}, "mean_difference": -0.133, "mean_absolute_difference_as_percent_of_the_mean_size": 1.2, "mean_absolute_difference_in_changes_between_members_as_percent_of_their_mean_size": 14.3}, "CCSD(T) against ωB97M-V": {"on_each_member's_sign": {"agree": 3, "disagree": 0}, "on_each_pair's_order": {"agree": 3, "disagree": 0}, "mean_difference": -0.0333, "mean_absolute_difference_as_percent_of_the_mean_size": 0.3, "mean_absolute_difference_in_changes_between_members_as_percent_of_their_mean_size": 6.6}}}, {"quantity": "the threshold at 0 K of dissociative attachment, with the electron on what remains, in eV", "methods_and_checks": ["A threshold is the least energy that an electron has to bring for the parts at rest, with no barrier or resonance calculated, and a negative one means that the step gives out energy. Single points in PySCF, in a triple-zeta basis with diffuse functions (quadruple zeta for CCSD(T)), on ωB97X-D3(BJ) structures, with a shared spin–orbit shift and, unless the value is vertical, zero-point energy. A member may never have been made. Each ion has the lowest form that any start reached. Other isomers weren't searched for, and may lie lower. Thresholds of attachment aren't checked against measurements."], "members": [{"member": "e⁻ + SnCl3 → SnCl2⁻ + Cl", "ωB97M-V": 0.25, "PBE0-D3(BJ)": 0.3, "r²SCAN-D4": 0.36, "B2GP-PLYP-D3(BJ)": 0.18, "CCSD(T)": 0.19}, {"member": "e⁻ + SnCl2I → SnClI⁻ + Cl", "ωB97M-V": 0.23, "PBE0-D3(BJ)": 0.28, "r²SCAN-D4": 0.34, "B2GP-PLYP-D3(BJ)": 0.18, "CCSD(T)": 0.17}, {"member": "e⁻ + SnClI2 → SnI2⁻ + Cl", "ωB97M-V": 0.19, "PBE0-D3(BJ)": 0.26, "r²SCAN-D4": 0.32, "B2GP-PLYP-D3(BJ)": 0.17, "CCSD(T)": 0.14}], "agreement": {"margin": 0.05, "all methods": {"on_each_member's_sign": {"agree": 3, "disagree": 0}, "on_each_pair's_order": {"agree": 0, "disagree": 0, "too_close_to_tell": 3}}, "PBE0-D3(BJ) against ωB97M-V": {"on_each_member's_sign": {"agree": 3, "disagree": 0}, "on_each_pair's_order": {"agree": 0, "disagree": 0, "too_close_to_tell": 3}, "mean_difference": 0.0567, "mean_absolute_difference_as_percent_of_the_mean_size": 25.4, "mean_absolute_difference_in_changes_between_members_as_percent_of_their_mean_size": null}, "r²SCAN-D4 against ωB97M-V": {"on_each_member's_sign": {"agree": 3, "disagree": 0}, "on_each_pair's_order": {"agree": 0, "disagree": 0, "too_close_to_tell": 3}, "mean_difference": 0.117, "mean_absolute_difference_as_percent_of_the_mean_size": 52.2, "mean_absolute_difference_in_changes_between_members_as_percent_of_their_mean_size": null}, "B2GP-PLYP-D3(BJ) against ωB97M-V": {"on_each_member's_sign": {"agree": 3, "disagree": 0}, "on_each_pair's_order": {"agree": 0, "disagree": 0, "too_close_to_tell": 3}, "mean_difference": -0.0467, "mean_absolute_difference_as_percent_of_the_mean_size": 20.9, "mean_absolute_difference_in_changes_between_members_as_percent_of_their_mean_size": null}, "CCSD(T) against ωB97M-V": {"on_each_member's_sign": {"agree": 3, "disagree": 0}, "on_each_pair's_order": {"agree": 0, "disagree": 0, "too_close_to_tell": 3}, "mean_difference": -0.0567, "mean_absolute_difference_as_percent_of_the_mean_size": 25.4, "mean_absolute_difference_in_changes_between_members_as_percent_of_their_mean_size": null}}}]}